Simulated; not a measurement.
{"material": "GeH on Mo₀.₇₅W₀.₂₅Te₂", "family": "stacked monolayers of unlike semiconductors", "design": {"first": "Mo0.75W0.25Te2", "second": "GeH"}, "what": "The band offsets of one monolayer on another. The barrier for an electron is the second sheet's conduction edge less the first's, and for a hole the first's valence edge less the second's. Where a sheet's two faces are of different elements, the one named last faces the other sheet. A polar sheet's free structure may be given either way up. No sheet's stability was tested. Structures are Cartesian, in Å.", "method": "Each free sheet is relaxed in r²SCAN+rVV10 within its structure type, after a rough relaxation in PBEsol. Its band edges against the vacuum are HSE06's, with r²SCAN's shift by spin–orbit coupling. A slightly strained common cell, relaxed in r²SCAN+rVV10, adds the dipole that joining makes. It stands for a twisted or incommensurate stack, on which the spacing and binding depend. The sheets' mixing of states and screening of each other are left out, as are excitons, and an alloy is one ordered cell. All is in VASP, without spin polarisation.", "check_against_measurements": {"summary": "No barrier for electrons was scored against a measurement in this family. Five between dichalcogenides of Mo, W or Pt were missed by 0.07 eV on average (Baranowski 2017, Li 2021, Catanzaro 2023, Zhao 2024, Zhang 2025). The one that was found for another sheet, from MoS₂ into BN, is converted from two measurements for holes that disagree (Xing 2020, Huberich 2026), and the calculation is 1.3 eV under their mean. The barrier for holes failed its check, mostly through doubtful measurements that it missed by up to 2.8 eV, as from WSe₂ into SnS₂ (Zribi 2019). It was 0.4 to 0.5 eV too small into BN from three dichalcogenides (Ulstrup 2019, Sushko 2020, Magorrian 2022), and 0.4 too large from MoSe₂ into PbI₂ (Xiao 2020). From WS₂ into GaS it is 0.97 eV, against 0.58 for stoichiometric GaS and 0.92 for a sulphur-poor film (Lu 2021). The least change below is a guess from those misses. No binding energy was checked.", "properties": {"barrier for electrons": {"bar": "unchecked", "least_change_taken_as_resolved": "0.6 eV"}}, "failed": {"barrier for holes": "an error in a change of 1.12 eV, against a bar of 0.35 and 1.07 for predicting no change, mostly through three doubtful measurements among nine"}}, "warnings": ["The telluride alloy is in its prismatic form. Grown crystals with over about 8% of W are distorted semimetals instead (Rhodes et al., arXiv:1610.02480)."], "caution": "Some of these results are doubtful; see the notes after them.", "first": {"name": "Mo0.75W0.25Te2", "formula": "Mo3WTe8", "structure_type": "trigonal prisms, with the metals ordered in a 2×2 cell", "edges_against_the_facing_vacuum_eV": {"r2SCAN": {"valence": -4.986, "conduction": -3.826}, "HSE06": {"valence": -5.167, "conduction": -3.675}, "HSE06_with_spin_orbit_shift": {"valence": -5.002, "conduction": -3.675}}, "edges_in_this_cell's_zone": ["K", "K"], "gap_eV": 1.328, "least_direct_gap_eV": 1.328, "vacuum_rise_from_far_to_facing_side_eV": 0.0, "before_relaxing": {"symbols": ["Te", "Mo", "Te", "Te", "Mo", "Te", "Te", "Mo", "Te", "Te", "W", "Te"], "cell": [[7.1788, 0.0, 0.0], [-3.5894, 6.217023, 0.0], [0.0, 0.0, 17.58497]], "positions": [[0.0, 2.072341, 7.0], [0.0, 0.0, 8.792485], [0.0, 2.072341, 10.58497], [-1.7947, 5.180853, 7.0], [-1.7947, 3.108512, 8.792485], [-1.7947, 5.180853, 10.58497], [3.5894, 2.072341, 7.0], [3.5894, 0.0, 8.792485], [3.5894, 2.072341, 10.58497], [1.7947, 5.180853, 7.0], [1.7947, 3.108512, 8.792485], [1.7947, 5.180853, 10.58497]]}, "relaxed": {"symbols": ["Te", "Mo", "Te", "Te", "Mo", "Te", "Te", "Mo", "Te", "Te", "W", "Te"], "cell": [[7.085791, 0.0, 0.0], [-3.542896, 6.136475, 0.0], [0.0, 0.0, 17.594649]], "positions": [[-0.000804, 2.045028, 7.001864], [-3.540286, 6.134969, 8.797324], [-0.000804, 2.045028, 10.592785], [-1.771448, 5.113729, 7.0], [-1.771448, 3.071251, 8.797324], [-1.771448, 5.113729, 10.594649], [3.543699, 2.045028, 7.001864], [-0.00261, 6.134969, 8.797324], [3.543699, 2.045028, 10.592785], [1.771448, 5.114657, 7.001864], [1.771448, 3.068238, 8.797324], [1.771448, 5.114657, 10.592785]]}}, "second": {"name": "GeH", "formula": "GeH", "structure_type": "a honeycomb capped on both sides", "edges_against_the_facing_vacuum_eV": {"r2SCAN": {"valence": -5.007, "conduction": -3.434}, "HSE06": {"valence": -5.224, "conduction": -3.176}, "HSE06_with_spin_orbit_shift": {"valence": -5.13, "conduction": -3.178}}, "edges_in_this_cell's_zone": ["Γ", "Γ"], "gap_eV": 1.952, "least_direct_gap_eV": 1.952, "vacuum_rise_from_far_to_facing_side_eV": -0.0, "before_relaxing": {"symbols": ["H", "Ge", "Ge", "H"], "cell": [[4.008, 0.0, 0.0], [-2.004, 3.47103, 0.0], [0.0, 0.0, 17.656641]], "positions": [[0.0, 0.0, 7.0], [0.0, 0.0, 8.51], [-0.0, 2.31402, 9.146641], [-0.0, 2.31402, 10.656641]]}, "relaxed": {"symbols": ["H", "Ge", "Ge", "H"], "cell": [[3.999243, 0.0, 0.0], [-1.999622, 3.463446, 0.0], [0.0, 0.0, 17.814581]], "positions": [[0.0, 0.0, 7.0], [0.0, 0.0, 8.537005], [0.0, 2.308964, 9.277576], [0.0, 2.308964, 10.814581]]}}, "alignment": "type I, with both carriers lowest in Mo₀.₇₅W₀.₂₅Te₂", "barriers_from_first_into_second_eV": {"electron": 0.501, "hole": 0.123}, "stack": {"principal_strains": [[0.0088, 0.0088], [-0.0086, -0.0086]], "spacing_A": 2.902, "rigid_binding_meV_per_A2": 9.88, "rise_of_second_sheet_by_the_dipole_eV": 0.004, "before_relaxing": {"symbols": ["Te", "Mo", "Te", "Te", "Mo", "Te", "Te", "Mo", "Te", "Te", "W", "Te", "Te", "Mo", "Te", "Te", "Mo", "Te", "Te", "Mo", "Te", "Te", "W", "Te", "Te", "Mo", "Te", "Te", "Mo", "Te", "Te", "Mo", "Te", "Te", "W", "Te", "Te", "Mo", "Te", "Te", "Mo", "Te", "Te", "Mo", "Te", "Te", "W", "Te", "H", "Ge", "Ge", "H", "H", "Ge", "Ge", "H", "H", "Ge", "Ge", "H", "H", "Ge", "Ge", "H", "H", "Ge", "Ge", "H", "H", "Ge", "Ge", "H", "H", "Ge", "Ge", "H", "H", "Ge", "Ge", "H", "H", "Ge", "Ge", "H", "H", "Ge", "Ge", "H", "H", "Ge", "Ge", "H", "H", "Ge", "Ge", "H", "H", "Ge", "Ge", "H"], "cell": [[14.296066, 0.0, 0.0], [-7.148033, 12.380757, 0.0], [0.0, 0.0, 24.28023]], "positions": [[-0.000811, 2.062992, 7.001864], [-3.571384, 6.188859, 8.797324], [-0.000811, 2.062992, 10.592785], [-1.787008, 5.158649, 7.0], [-1.787008, 3.098229, 8.797324], [-1.787008, 5.158649, 10.594649], [3.574827, 2.062992, 7.001864], [-0.002633, 6.188859, 8.797324], [3.574827, 2.062992, 10.592785], [1.787009, 5.159585, 7.001864], [1.787009, 3.09519, 8.797324], [1.787009, 5.159585, 10.592785], [-3.574828, 8.25337, 7.001864], [-7.1454, 12.379238, 8.797324], [-3.574828, 8.25337, 10.592785], [-5.361025, 11.349027, 7.0], [-5.361025, 9.288608, 8.797324], [-5.361025, 11.349027, 10.594649], [0.00081, 8.25337, 7.001864], [-3.576649, 12.379238, 8.797324], [0.00081, 8.25337, 10.592785], [-1.787008, 11.349963, 7.001864], [-1.787008, 9.285568, 8.797324], [-1.787008, 11.349963, 10.592785], [7.147222, 2.062992, 7.001864], [3.576649, 6.188859, 8.797324], [7.147222, 2.062992, 10.592785], [5.361025, 5.158649, 7.0], [5.361024, 3.098229, 8.797324], [5.361025, 5.158649, 10.594649], [10.72286, 2.062992, 7.001864], [7.1454, 6.188859, 8.797324], [10.72286, 2.062992, 10.592785], [8.935041, 5.159585, 7.001864], [8.935041, 3.09519, 8.797324], [8.935041, 5.159585, 10.592785], [3.573205, 8.25337, 7.001864], [0.002632, 12.379238, 8.797324], [3.573205, 8.25337, 10.592785], [1.787008, 11.349027, 7.0], [1.787008, 9.288608, 8.797324], [1.787008, 11.349027, 10.594649], [7.148843, 8.25337, 7.001864], [3.571383, 12.379238, 8.797324], [7.148843, 8.25337, 10.592785], [5.361025, 11.349963, 7.001864], [5.361025, 9.285568, 8.797324], [5.361025, 11.349963, 10.592785], [11.856822, 3.027098, 17.28023], [11.856822, 3.027098, 15.743225], [10.207276, 1.439821, 15.002654], [10.207276, 1.439821, 13.465649], [9.107579, 5.884195, 17.28023], [9.107579, 5.884195, 15.743225], [7.458032, 4.296919, 15.002654], [7.458032, 4.296919, 13.465649], [8.007881, 2.074732, 17.28023], [8.007881, 2.074732, 15.743225], [6.358335, 0.487456, 15.002654], [6.358335, 0.487456, 13.465649], [6.358335, 8.741293, 17.28023], [6.358335, 8.741293, 15.743225], [4.708789, 7.154017, 15.002654], [4.708789, 7.154017, 13.465649], [5.258638, 4.93183, 17.28023], [5.258638, 4.93183, 15.743225], [3.609092, 3.344553, 15.002654], [3.609092, 3.344553, 13.465649], [4.158941, 1.122366, 17.28023], [4.158941, 1.122366, 15.743225], [-4.638639, 11.915847, 15.002654], [-4.638639, 11.915847, 13.465649], [3.609092, 11.598391, 17.28023], [3.609092, 11.598391, 15.743225], [1.959545, 10.011115, 15.002654], [1.959545, 10.011115, 13.465649], [2.509394, 7.788927, 17.28023], [2.509394, 7.788927, 15.743225], [0.859848, 6.201651, 15.002654], [0.859848, 6.201651, 13.465649], [1.409697, 3.979464, 17.28023], [1.409697, 3.979464, 15.743225], [-0.239849, 2.392187, 15.002654], [-0.239849, 2.392187, 13.465649], [0.31, 0.17, 17.28023], [0.31, 0.17, 15.743225], [5.808486, 10.963481, 15.002654], [5.808486, 10.963481, 13.465649], [-0.239849, 10.646025, 17.28023], [-0.239849, 10.646025, 15.743225], [-1.889395, 9.058749, 15.002654], [-1.889395, 9.058749, 13.465649], [-1.339546, 6.836561, 17.28023], [-1.339546, 6.836561, 15.743225], [11.306973, 5.249285, 15.002654], [11.306973, 5.249285, 13.465649], [-4.08879, 9.693659, 17.28023], [-4.08879, 9.693659, 15.743225], [8.55773, 8.106383, 15.002654], [8.55773, 8.106383, 13.465649]]}, "relaxed": {"symbols": ["Te", "Mo", "Te", "Te", "Mo", "Te", "Te", "Mo", "Te", "Te", "W", "Te", "Te", "Mo", "Te", "Te", "Mo", "Te", "Te", "Mo", "Te", "Te", "W", "Te", "Te", "Mo", "Te", "Te", "Mo", "Te", "Te", "Mo", "Te", "Te", "W", "Te", "Te", "Mo", "Te", "Te", "Mo", "Te", "Te", "Mo", "Te", "Te", "W", "Te", "H", "Ge", "Ge", "H", "H", "Ge", "Ge", "H", "H", "Ge", "Ge", "H", "H", "Ge", "Ge", "H", "H", "Ge", "Ge", "H", "H", "Ge", "Ge", "H", "H", "Ge", "Ge", "H", "H", "Ge", "Ge", "H", "H", "Ge", "Ge", "H", "H", "Ge", "Ge", "H", "H", "Ge", "Ge", "H", "H", "Ge", "Ge", "H", "H", "Ge", "Ge", "H"], "cell": [[14.296066, 0.0, 0.0], [-7.148033, 12.380757, 0.0], [0.0, 0.0, 24.294973]], "positions": [[-7.5e-05, 2.063362, 7.001679], [-3.570086, 6.188513, 8.787997], [0.001107, 2.060787, 10.56167], [-1.786824, 5.159161, 7.00046], [-1.785934, 3.099795, 8.783931], [-1.78229, 5.158505, 10.573075], [3.574798, 2.063073, 7.002942], [-0.001658, 6.188924, 8.7875], [3.574384, 2.058867, 10.571365], [1.787346, 5.15938, 7.003079], [1.788501, 3.094873, 8.786518], [1.789267, 5.157149, 10.572542], [-3.574254, 8.253459, 7.003603], [-7.145114, 12.377932, 8.78291], [-3.574805, 8.25246, 10.575576], [-5.360758, 11.348532, 7.0], [-5.361629, 9.287655, 8.786868], [-5.364508, 11.345735, 10.569635], [0.000399, 8.253765, 7.003761], [-3.577501, 12.377506, 8.786743], [0.001403, 8.254014, 10.576543], [-1.786975, 11.34926, 7.003635], [-1.787058, 9.285116, 8.789764], [-1.788466, 11.348168, 10.575612], [7.147449, 2.063332, 7.003449], [3.57771, 6.188739, 8.788389], [7.148261, 2.064164, 10.574825], [5.361078, 5.158584, 7.001412], [5.36113, 3.09869, 8.788486], [5.360806, 5.158058, 10.578326], [10.722183, 2.063603, 7.00223], [7.144653, 6.188261, 8.788654], [10.725503, 2.066523, 10.565939], [8.935004, 5.159285, 7.003426], [8.934764, 3.096253, 8.788248], [8.937017, 5.160561, 10.574625], [3.573372, 8.253539, 7.003325], [0.0023, 12.379557, 8.788093], [3.571326, 8.255717, 10.573955], [1.78652, 11.349018, 7.000661], [1.786508, 9.290171, 8.788108], [1.785926, 11.352889, 10.57466], [7.148325, 8.253254, 7.003123], [3.56956, 12.380246, 8.784475], [7.145295, 8.254021, 10.572671], [5.360671, 11.349248, 7.001918], [5.359933, 9.28533, 8.787336], [5.357977, 11.352381, 10.563444], [11.856006, 3.027458, 17.294531], [11.856625, 3.027025, 15.758367], [10.205517, 1.438786, 15.013239], [10.205425, 1.437498, 13.477079], [9.106872, 5.884256, 17.293802], [9.107508, 5.884152, 15.757313], [7.457717, 4.296742, 15.010016], [7.457192, 4.296519, 13.472427], [8.007397, 2.074973, 17.294162], [8.007291, 2.074519, 15.75787], [6.357915, 0.48747, 15.009959], [6.358686, 0.487231, 13.472549], [6.358605, 8.740427, 17.294593], [6.359009, 8.742109, 15.758581], [4.710314, 7.153884, 15.010758], [4.709767, 7.15321, 13.473118], [5.258904, 4.931827, 17.294213], [5.259299, 4.931772, 15.757914], [3.609861, 3.346079, 15.010818], [3.609172, 3.346933, 13.473793], [4.159677, 1.123047, 17.294389], [4.158631, 1.122372, 15.75819], [-4.637377, 11.917057, 15.011906], [-4.636158, 11.917804, 13.475689], [3.608937, 11.597729, 17.294826], [3.608974, 11.598729, 15.758879], [1.959464, 10.009742, 15.011361], [1.959751, 10.008744, 13.473825], [2.509635, 7.788317, 17.294571], [2.50986, 7.7886, 15.758445], [0.85927, 6.20167, 15.011033], [0.858272, 6.202812, 13.473618], [1.410116, 3.979996, 17.294628], [1.410314, 3.97915, 15.758614], [-0.240691, 2.393294, 15.014336], [-0.241125, 2.39382, 13.479132], [0.310479, 0.170083, 17.294973], [0.310186, 0.170826, 15.75917], [5.809919, 10.962986, 15.014175], [5.810487, 10.961716, 13.478383], [-0.239821, 10.645996, 17.294233], [-0.240694, 10.645646, 15.757848], [-1.889661, 9.058242, 15.009329], [-1.889014, 9.059272, 13.471601], [-1.340001, 6.83675, 17.29405], [-1.339879, 6.835781, 15.757588], [-2.990839, 5.249013, 15.011221], [-2.991686, 5.24964, 13.474312], [-4.088588, 9.693687, 17.294121], [-4.089104, 9.693865, 15.757697], [8.558779, 8.106353, 15.010573], [8.559425, 8.106356, 13.473424]]}}, "notes_on_the_results": {"warnings": ["One barrier is too near zero for this method to settle the type of alignment."]}, "run_times": ["r²SCAN+rVV10 relaxation of a free sheet in VASP, on 5×5 k-points (12 atoms): 1,678 s on 16 vCPUs (AMD EPYC).", "r²SCAN and HSE06 bands of a free sheet in VASP, on 6×6 k-points (12 atoms): 240 s on 60 vCPUs (AMD EPYC).", "r²SCAN bands of a free sheet with spin–orbit coupling in VASP, on 6×6 k-points (12 atoms): 184 s on 60 vCPUs (Intel Xeon).", "r²SCAN+rVV10 relaxation of a free sheet in VASP, on 8×8 k-points (4 atoms): 182 s on 16 vCPUs (Intel Xeon).", "r²SCAN and HSE06 bands of a free sheet in VASP, on 12×12 k-points (4 atoms): 106 s on 16 vCPUs (AMD EPYC).", "r²SCAN bands of a free sheet with spin–orbit coupling in VASP, on 24×24 k-points (4 atoms): 219 s on 16 vCPUs (AMD EPYC).", "r²SCAN+rVV10 search for the stack's spacing in VASP, on 2×2 k-points (100 atoms): 1,526 s on 60 vCPUs (AMD EPYC).", "r²SCAN+rVV10 relaxation of the stack in VASP, on 2×2 k-points (100 atoms): 1,856 s on 60 vCPUs (AMD EPYC).", "r²SCAN+rVV10 energy and dipole of the stack in VASP, on 2×2 k-points (100 atoms): 1,038 s on 60 vCPUs (AMD EPYC).", "r²SCAN+rVV10 energy and dipole of the stack's lower sheet in VASP, on 2×2 k-points (48 atoms): 542 s on 60 vCPUs (Intel Xeon).", "r²SCAN+rVV10 energy and dipole of the stack's upper sheet in VASP, on 2×2 k-points (52 atoms): 717 s on 60 vCPUs (AMD EPYC)."]}